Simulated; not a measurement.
{"formula": "DyRh3C", "space_group": "Pm-3m", "property": "electric field gradients and quadrupole couplings", "method": {"name": "r²SCAN", "program": "our DFT code", "known_error": "In our tests on 74 crystals, 83 quadrupole couplings of various elements lay typically 10% from the measured ones, and within 25% four times in five, though small ones can be far off."}, "notes": ["Vzz at other sites: Dy 0 by symmetry, C 0 by symmetry.", "In our tests on five metals of lanthanides with 4f in the core, each relaxed in both codes, our DFT code's and VASP's gradients at atoms other than the lanthanide and Pt differed by up to a quarter, and small ones and their asymmetries by more.", "The remaining notes are on the crystal's structure and ground state.", "Dy is calculated as trivalent, with its 4f electrons held in the core, so their moment and levels are left out. Its PAW file is pslibrary's, regenerated with an added f projector that was set by agreement with VASP."], "caution": "Some of these results are doubtful; see the notes after them.", "structure": {"cell": {"a": 4.143}, "sites": [["Dy", "1a", 0, 0, 0], ["Rh", "3c", 0, 0.5, 0.5], ["C", "1b", 0.5, 0.5, 0.5]], "relaxed_in": "r²SCAN", "starting_structure": "a calculated one from the Materials Project"}, "values": {"sites": null}, "ground_state": {"method": "r²SCAN", "program": "our DFT code", "energy_above_hull_meV_per_atom": 17, "magnetic_order_without_4f_moments": "none"}, "notes_on_the_results": {"notes": ["The gradients are for atoms at rest. Vzz is the tensor's principal value of largest size, in 10²¹ V/m², and η its asymmetry. None is given as a value, since a gradient at Rh didn't settle.", "The gradient at Rh didn't settle, since its Vzz of about +0.33 changes by 0.09 on a coarser mesh of k-points.", "At another element's site that isn't called unsure, a coarser mesh of k-points may change the gradient by up to a quarter, or by 0.04 × 10²¹ V/m² where it is small."]}, "run_times": {"this_property": ["Our DFT code, r²SCAN single point with electric field gradients, 2 runs (5 atoms): 8 s (2,916 k-points) and 13 s (5,488 k-points) on 4 vCPUs (AMD EPYC)."]}}